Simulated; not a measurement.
{"formula": "Cu4TiS4", "space_group": "I-42m", "property": "phonon spectrum", "method": {"name": "harmonic phonons by finite displacements in r²SCAN", "program": "The DFT code for the forces and phonopy 4.13 for the interpolation, with our own scripts for the force constants and sums", "known_error": "In our tests of r²SCAN on insulators without moments, the highest optical frequency at Γ, without any longitudinal shift, was typically 1.3% from the measured one (91 crystals) and the entropy at 298 K 1.2% (62), with nine in ten within about 6 and 4%, but one soft polar mode was 30% too low."}, "notes": ["The force constants are from frozen waves at 4 distinct wavevectors, on a superlattice that is at least 10 Å across.", "The LO–TO splitting is from Born charges and ε∞ found by perturbation theory with r²SCAN.", "The optical frequencies at Γ are without the shift of the longitudinal modes.", "The sums over the modes are given whether or not the crystal survives to each temperature, and leave out anharmonicity and thermal expansion.", "An instability between the calculated wavevectors could be missed, as could a weak one to a uniform strain.", "The Debye temperature is that of a Debye spectrum with the same mean frequency, and can lie far from the usual one, which rests on the sound waves.", "The dispersion's lines are in the reciprocal axes of the conventional cell, and run from Γ up to the wave that doubles the primitive cell. A point with * is interpolated, which is least sure for the lowest branches, and can make a real mode imaginary. At ζ = 0 the longitudinal modes have their shift for that direction.", "Wavevectors q are in the reciprocal axes of the conventional cell.", "The remaining notes are on the crystal's structure and ground state.", "r²SCAN puts Cu's and Ag's filled d levels too high, so such a compound's gap is typically 0.6 to 1.1 eV too narrow, and can close."], "structure": {"cell": {"a": 5.414, "c": 10.552}, "sites": [["Cu", "4c", 0, 0.5, 0], ["Cu", "4e", 0, 0, 0.2585], ["Ti", "2a", 0, 0, 0], ["S", "8i", 0.2442, 0.2442, 0.1253]], "relaxed_in": "r²SCAN", "starting_structure": "a calculated one from the Materials Project"}, "values": {"has_imaginary_modes": false, "highest_frequency_cm-1": 455, "optical_frequencies_at_gamma_cm-1": [79, 79, 89, 117, 117, 125, 126, 134, 134, 199, 215, 215, 242, 242, 256, 257, 257, 259, 267, 270, 406, 439, 440, 440], "highest_longitudinal_frequency_at_gamma_cm-1": 455, "frequencies_at_zone_boundary_cm-1": {"q = (1/2, 1/2, 0)": [50, 58, 66, 80, 90, 92, 123, 124, 129, 133, 143, 170, 209, 214, 214, 227, 231, 247, 248, 249, 266, 270, 286, 402, 441, 449, 449], "q = (0, 0, 1)": [63, 63, 75, 75, 83, 97, 115, 115, 122, 135, 135, 138, 216, 226, 226, 231, 231, 244, 255, 255, 256, 256, 278, 394, 440, 440, 454], "q = (1/2, 0, 1/2)": [63, 64, 78, 85, 86, 101, 112, 117, 128, 128, 134, 160, 206, 220, 226, 227, 237, 249, 250, 259, 260, 266, 271, 394, 436, 447, 452]}, "dispersion_cm-1": {"(ζ, 0, 0)": {"ζ = 0": [0, 0, 0, 79, 79, 89, 117, 117, 125, 126, 133, 134, 199, 215, 216, 242, 242, 256, 257, 258, 259, 267, 270, 406, 439, 440, 455], "ζ = 1/2*": [60, 69, 79, 82, 89, 98, 111, 117, 127, 129, 135, 160, 212, 212, 225, 227, 243, 244, 253, 255, 264, 266, 270, 394, 436, 447, 452], "ζ = 1": [63, 63, 75, 75, 83, 97, 115, 115, 122, 135, 135, 138, 216, 226, 226, 231, 231, 244, 255, 255, 256, 256, 278, 394, 440, 440, 454]}, "(ζ, ζ, 0)": {"ζ = 0": [0, 0, 0, 79, 79, 89, 117, 117, 125, 126, 133, 134, 199, 215, 216, 242, 242, 256, 257, 258, 259, 267, 270, 406, 439, 440, 455], "ζ = 1/4*": [54, 57, 71, 79, 80, 96, 111, 124, 126, 129, 136, 150, 209, 211, 220, 233, 237, 245, 253, 254, 262, 269, 278, 401, 438, 445, 453], "ζ = 1/2": [50, 58, 66, 80, 90, 92, 123, 124, 129, 133, 143, 170, 209, 214, 214, 227, 231, 247, 248, 249, 266, 270, 286, 402, 441, 449, 449]}, "(0, 0, ζ)": {"ζ = 0": [0, 0, 0, 79, 79, 89, 117, 117, 125, 126, 133, 133, 200, 215, 215, 241, 241, 257, 257, 258, 259, 267, 270, 406, 440, 440, 453], "ζ = 1/2*": [43, 43, 72, 78, 78, 86, 116, 116, 123, 131, 134, 134, 206, 219, 219, 237, 237, 249, 256, 257, 257, 266, 274, 400, 440, 440, 453], "ζ = 1": [63, 63, 75, 75, 83, 97, 115, 115, 122, 135, 135, 138, 216, 226, 226, 231, 231, 244, 255, 255, 256, 256, 278, 394, 440, 440, 454]}}, "density_of_states": {"bin_width_cm-1": 25, "percent_of_modes": [0, 1, 9, 11, 9, 12, 3, 0, 10, 13, 15, 2, 0, 0, 0, 3, 1, 8, 3]}, "mean_frequency_cm-1": 209, "mean_frequency_by_element_cm-1": {"Cu": 123, "Ti": 301, "S": 271}, "debye_temperature_of_the_mean_frequency_K": 400, "widest_gap_cm-1": 106, "branch_groups": [{"branches": 6, "range_cm-1": [0, 102], "kinetic_energy_percent": {"Cu": 81, "S": 16}}, {"branches": 6, "range_cm-1": [111, 170], "kinetic_energy_percent": {"Cu": 91}}, {"branches": 11, "range_cm-1": [199, 286], "kinetic_energy_percent": {"S": 72, "Cu": 15, "Ti": 13}}, {"branches": 1, "range_cm-1": [392, 406], "kinetic_energy_percent": {"S": 98}}, {"branches": 3, "range_cm-1": [436, 455], "kinetic_energy_percent": {"S": 58, "Ti": 41}}], "zero_point_energy_meV_per_atom": 38.8, "vibrational_free_energy_meV_per_atom": {"50 K": 38, "100 K": 35, "200 K": 18, "298 K": -8, "600 K": -132, "1000 K": -354}, "vibrational_entropy_J_per_K_mol_atoms": {"50 K": 3.1, "100 K": 9.9, "200 K": 21.7, "298 K": 30.3, "600 K": 46.8, "1000 K": 59.3}, "isochoric_heat_capacity_J_per_K_mol_atoms": {"50 K": 6.2, "100 K": 13.5, "200 K": 20.2, "298 K": 22.5, "600 K": 24.3, "1000 K": 24.7}, "isochoric_specific_heat_at_298_K_J_per_g_K": 0.471, "mean_on_site_force_constant_N_per_m": {"Cu": 69, "Ti": 300, "S": 158}, "rms_displacement_along_one_axis_at_298_K_Å": {"Cu": 0.114, "Ti": 0.071, "S": 0.09}, "rms_displacement_along_one_axis_at_0_K_Å": {"Cu": 0.051, "Ti": 0.039, "S": 0.05}, "rms_displacement_by_axis_at_298_K_Å": {"Cu": {"c": 0.114, "perpendicular to c": 0.113}, "Ti": {"c": 0.074, "perpendicular to c": 0.069}, "S": {"c": 0.092, "perpendicular to c": 0.089}}}, "ground_state": {"method": "r²SCAN", "program": "dft", "energy_above_hull_meV_per_atom": 0, "magnetic_order": "none"}, "notes_on_the_results": {"notes": ["The zone's boundary is listed only where a wave doubles the cell. The softest mode there has 76% of its kinetic energy on Cu and 24% on S, and moves the atoms mostly perpendicular to c. Cu moves furthest."]}, "run_times": {"this_property": ["r²SCAN single point, 11 runs (9 atoms, 128 k-points): 15 to 29 s each on 4 vCPUs (AMD EPYC), summing to 4.5 min.", "r²SCAN single point, 29 runs (18 atoms, 64 k-points): 12 to 21 s each on 16 vCPUs (AMD EPYC), summing to 8.0 min.", "r²SCAN DFPT permittivity and Born charges with their ground state (9 atoms, 5×5×5 k-mesh, further k-points of its own for the field's response): 15 s on 16 vCPUs (AMD EPYC).", "phonopy, phonon spectrum and thermal properties from given force constants (9 atoms): 3 s on 4 vCPUs (AMD EPYC).", "phonopy, phonon density of states from given force constants (9 atoms): 3 s on 4 vCPUs (AMD EPYC).", "phonopy, phonon dispersion from given force constants (9 atoms): 2 s on 4 vCPUs (AMD EPYC).", "Together these used 2.5 vCPU-hours."]}}